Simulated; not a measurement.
{"formula": "W2AlB", "space_group": "P6_3/mmc", "property": "plasma frequency and Fermi velocity", "method": {"name": "r²SCAN", "program": "The DFT code and BoltzTraP2 26.3.1", "known_error": "In our tests on 28 metals, its plasma frequencies missed the measured ones by 13% in the median and were mostly too high, most of all in the magnets Fe and FeSn, at 1.7 and 2.6 times the measured."}, "notes": ["BoltzTraP2 interpolated the bands from 2560 irreducible k-points. The sums over the Fermi surface are at 300 K, without spin–orbit coupling. The plasma frequency is Drude's, unscreened. All electrons are taken to have one mean free path λ, which isn't calculated. Correlations that make electrons heavier are left out."], "structure": {"cell": {"a": 3.058, "c": 13.389}, "sites": [["W", "4f", "1/3", "2/3", 0.5919], ["Al", "2c", "1/3", "2/3", 0.25], ["B", "2a", 0, 0, 0]], "relaxed_in": "r²SCAN", "starting_structure": "a calculated one from the Open Quantum Materials Database"}, "values": {"plasma_frequency_eV": 5.1, "rms_fermi_velocity_1e5_m_per_s": 5.0, "resistivity_times_mean_free_path_1e-16_ohm_m2": 10.9, "lowest_plasma_frequency_eV": 3.23, "highest_plasma_frequency_eV": 5.82, "resistivity_times_mean_free_path_along_best_axis_1e-16_ohm_m2": 8.73, "resistivity_times_mean_free_path_along_worst_axis_1e-16_ohm_m2": 21.4}, "ground_state": {"method": "r²SCAN", "program": "dft", "energy_above_hull_meV_per_atom": 123, "magnetic_order": "none"}, "notes_on_the_results": {"notes": ["The plasma frequency is 5.82 eV in the ab plane and 3.23 along c, with a root mean square of 5.10. On their own k-mesh, these sums have 0.54 states per eV and atom at the Fermi level.", "The resistivity times λ is 8.73 × 10⁻¹⁶ Ω m² in the ab plane and 21.4 along c, with a harmonic mean of 10.9."]}, "run_times": {"this_property": ["r²SCAN single point with band energies, 2 runs (8 atoms, 507 k-points): 11 s (bands at 81 k-points) and 14 s (bands at 144 k-points) on 4 vCPUs (Intel Xeon).", "r²SCAN single point with band energies, 8 runs (8 atoms, 507 k-points): from 4 s (bands at 364 k-points) to 15 s (bands at 1,014 k-points) on 16 vCPUs, summing to 75 s.", "BoltzTraP2, band interpolation and Boltzmann transport, 5 runs (8 atoms, 6 bands): from 7 s (144 irreducible k-points) to 56 s (2,560 irreducible k-points) on 4 vCPUs (Intel Xeon), summing to 95 s.", "Together these used 28 vCPU-minutes."]}}